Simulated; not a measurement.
{"formula": "Y2TiRh2", "space_group": "C2/c", "property": "orbital make-up of the electronic states", "method": {"name": "r²SCAN, with Löwdin's projections of the states", "program": "our DFT code", "known_error": "In our tests on 61 crystals, our DFT code and VASP agreed within 0.05 eV on a centre and 1 point on a share nine times in ten, but another choice of orbitals often changes a share by 10 to 60% of itself, and typically moves a centre by 0.1 eV, or by 0.3 for an early metal's d and 0.7 for a metal's p."}, "notes": ["Our DFT code projects the states on free atoms' orbitals, made orthogonal by Löwdin's method, and our own script averages over energy, so counts and shares are approximate.", "A shell's centre is the mean energy of the middle 80% of its filled states, over all its element's atoms, and its marks are the means around their 10% and 90% points. Its count includes its share of the bonds, so a formally empty shell has one too.", "Energies are from the Fermi level, and states are counted down to −12 eV, or −17 for Y 4d and Ti 3d. A shell may have gaps between its marks, so its centre is a mean and needn't be a level. Weight in a distant band can pull a mark far out, and the centre too.", "Densities of states are of both spins, and are converged to about 5%, except beside narrow peaks and in dips. Those at the Fermi level are averaged over about 0.1 eV, so beside a steep edge they take in its tail.", "The rest of the states lies in shells that aren't named, such as most elements' outer s, or in no orbital, as between the atoms. Most metals' empty p shells aren't projected on, so their neighbours' counts and shares take in part of that weight.", "The d shell of Y is wide enough to take in part of the neighbours' states, so its weight in the filled states and at the Fermi level can be too high."], "caution": "The crystal's structure or ground state is in some doubt; see the notes after the results.", "values": {"filled_shells": {"Y 4d": {"electrons_per_atom": 1.9, "centre_eV": -2.13, "lower_mark_eV": -3.9, "upper_mark_eV": -0.2}, "Ti 3d": {"electrons_per_atom": 2.8, "centre_eV": -2.07, "lower_mark_eV": -3.9, "upper_mark_eV": -0.2}, "Rh 4d": {"electrons_per_atom": 8.4, "centre_eV": -2.96, "lower_mark_eV": -4.0, "upper_mark_eV": -1.8}}, "states_at_the_fermi_level_per_eV_per_atom": 0.81, "mean_states_per_eV_per_atom_in_ranges_from_the_fermi_level": {"−1.5 to 0 eV": 0.59, "−0.3 to 0 eV": 0.91, "0 to 0.3 eV": 0.9, "0 to 1.5 eV": 1.1}, "shares_at_the_fermi_level_percent": {"Y 4d": 38, "Ti 3d": 33, "Rh 4d": 13, "the rest": 16}, "states_at_the_fermi_level_per_eV_per_atom_of_its_element": {"Y 4d": 0.76, "Ti 3d": 1.33, "Rh 4d": 0.26}}, "structure": {"cell": {"a": 10.229, "b": 5.719, "c": 7.328, "beta": 102.5}, "sites": [["Y", "8f", 0.1484, 0.1236, 0.1491], ["Ti", "4e", 0, 0.6066, 0.25], ["Rh", "8f", 0.1312, 0.362, 0.5005]], "relaxed_in": "r²SCAN", "starting_structure": "a calculated one from the Alexandria database"}, "ground_state": {"method": "r²SCAN", "program": "our DFT code", "energy_above_hull_meV_per_atom": 20, "magnetic_order": "antiferromagnetic", "kind_of_order_is_decided_in_this_method": false}, "notes_on_the_results": {"notes": ["Within 1.5 eV of the Fermi level the density of states, per eV and atom and averaged over about 0.1 eV, is highest (1.33) at +1.10 eV. Within 1.5 eV of the Fermi level it is lowest (0.44) at −0.95 eV.", "The remaining notes are on the crystal's structure and ground state.", "The magnetic order is undecided, since the lowest states are too close to rank with confidence. DFT often gives a metal weak moments that the real one lacks, so this one's may not be real."]}, "run_times": {"this_property": ["Our DFT code, r²SCAN single point with density of states (20 atoms, 120 k-points, 756-point k-mesh for the density of states, spin-polarised): 9.3 min on 16 vCPUs (AMD EPYC)."]}}